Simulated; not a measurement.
{"formula": "HfNbGeC", "space_group": "P-3m1", "property": "plasma frequency and Fermi velocity", "method": {"name": "r²SCAN", "program": "The DFT code and BoltzTraP2 26.3.1", "known_error": "In our tests on 28 metals, its plasma frequencies missed the measured ones by 13% in the median and were mostly too high, most of all in the magnets Fe and FeSn, at 1.7 and 2.6 times the measured."}, "notes": ["BoltzTraP2 interpolated the bands from 1286 irreducible k-points. The sums over the Fermi surface are at 300 K, without spin–orbit coupling. The plasma frequency is Drude's, unscreened. All electrons are taken to have one mean free path λ, which isn't calculated. Correlations that make electrons heavier are left out."], "values": {"plasma_frequency_eV": 4.27, "rms_fermi_velocity_1e5_m_per_s": 5.49, "resistivity_times_mean_free_path_1e-16_ohm_m2": 15.6, "lowest_plasma_frequency_eV": 3.27, "highest_plasma_frequency_eV": 4.7, "resistivity_times_mean_free_path_along_best_axis_1e-16_ohm_m2": 12.8, "resistivity_times_mean_free_path_along_worst_axis_1e-16_ohm_m2": 27.6}, "structure": {"cell": {"a": 3.27, "c": 13.025}, "sites": [["Hf", "2d", "1/3", "2/3", 0.0972], ["Nb", "2d", "1/3", "2/3", 0.4116], ["Ge", "2d", "1/3", "2/3", 0.7417], ["C", "1a", 0, 0, 0], ["C", "1b", 0, 0, 0.5]], "relaxed_in": "r²SCAN", "starting_structure": "a calculated one from the Open Quantum Materials Database"}, "ground_state": {"method": "r²SCAN", "program": "dft", "energy_above_hull_meV_per_atom": 55, "magnetic_order": "none"}, "notes_on_the_results": {"notes": ["The plasma frequency is 4.70 eV in the ab plane and 3.27 along c, with a root mean square of 4.27. On their own k-mesh, these sums have 0.35 states per eV and atom at the Fermi level.", "The resistivity times λ is 12.8 × 10⁻¹⁶ Ω m² in the ab plane and 27.6 along c, with a harmonic mean of 15.6."]}, "run_times": {"this_property": ["r²SCAN single point with band energies (8 atoms, 432 k-points, bands at 88 k-points): 15 s on 4 vCPUs (AMD EPYC).", "r²SCAN single point with band energies, 6 runs (8 atoms, 432 k-points): from 9 s (bands at 198 k-points) to 28 s (bands at 1,286 k-points) on 16 vCPUs (AMD EPYC), summing to 86 s.", "BoltzTraP2, band interpolation and Boltzmann transport, 4 runs (8 atoms, 5 bands): from 5 s (88 irreducible k-points) to 10 s (1,286 irreducible k-points) on 4 vCPUs (AMD EPYC), summing to 26 s.", "Together these used 26 vCPU-minutes."]}}